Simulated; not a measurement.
{"formula": "BaF2", "space_group": "Fm-3m", "property": "the electronic and static permittivities, Born charges and optical vibrations at Γ", "method": {"name": "the dielectric response, starting from the crystal as relaxed in HSE06", "program": "our DFT code", "run_in": "HSE06", "as_run": ["Our DFT code calculated the response to a field and the vibrations at Γ by perturbation theory in HSE06, for the relaxed crystal."], "by_quantity": ["birefringence: HSE06, of the electrons alone, at long wavelengths; in size", "refractive index: HSE06, of the electrons alone, at long wavelengths"], "in_general": "Perturbation theory gives the electronic permittivity and, except in most magnets, the Born charges. Where it can't take the ground state's functional, another stands in. Harmonic vibrations give the ions' part. Against measurements, r²SCAN's electronic permittivity was typically 5% off (HSE06's 2%), at worst 31% high or 66% low, and the top frequency 3%. Across 120 crystals, r²SCAN's static permittivity was typically 4% off below 20, and 21% above. Our DFT code gives the electrons' response and force constants. A repeat uses VASP. Our own scripts take slopes where runs give only forces or Berry phases, impose symmetry and sum rules, find the modes, and apply Gonze and Lee's formulas."}, "notes": ["Our DFT code calculated the response to a field and the vibrations at Γ by perturbation theory in HSE06, for the relaxed crystal."], "values": {"electronic_permittivity": 2.2, "static_permittivity": 8.3, "refractive_index": 1.482, "birefringence": 0, "lowest_optical_vibration_at_Γ_in_cm⁻¹": 172, "highest_vibration_at_Γ_without_the_longitudinal_shift_in_cm⁻¹": 237, "highest_vibration_at_Γ_with_the_longitudinal_shift_in_cm⁻¹": 336}, "structure": {"cell": {"a": 6.208}, "sites": [["Ba", "4a", 0, 0, 0], ["F", "8c", 0.25, 0.25, 0.25]], "relaxed_in": "HSE06", "starting_structure": "a measured one from the Crystallography Open Database"}, "notes_on_the_results": {"notes": ["Electronic permittivity ε∞, with the ions held: 2.20. Well below the gap and above the vibrations, the mean gives a refractive index of 1.482.", "Born charges in e, as means over directions: Ba +2.57, F −1.28.", "Static permittivity, with the ions free and the cell held: 8.34. The ions' part comes from the vibration at 172 cm⁻¹, whose kinetic energy is 78% F and 22% Ba.", "Optical vibrations at Γ, without the longitudinal shift, in cm⁻¹: 172* (×3), 237 (×3). Those marked * are infrared-active. The lowest one's kinetic energy is 78% F and 22% Ba, and the highest one's 100% F. With the field that a long polar wave brings, the highest frequency in any direction is 336 cm⁻¹, and that vibration's kinetic energy is 78% F and 22% Ba."]}, "run_times": {"this_calculation": ["Our DFT code, HSE06 DFPT Γ-point phonons with their ground state (3 atoms, 6×6×6 k-mesh): 85 s on 16 vCPUs (Intel Xeon).", "Our DFT code, HSE06 single point (3 atoms, 4×4×4 k-mesh): 5 s on 16 vCPUs (Intel Xeon).", "Our DFT code, HSE06 DFPT permittivity and Born charges with their ground state (3 atoms, 4×4×4 k-mesh): 21 s on 16 vCPUs (Intel Xeon).", "Together these used 30 vCPU-minutes."]}}